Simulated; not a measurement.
{"formula": "Y2ZrRh2", "space_group": "Immm", "property": "plasma frequency and Fermi velocity", "method": {"name": "r²SCAN", "program": "The DFT code and BoltzTraP2 26.3.1", "known_error": "In our tests on 28 metals, its plasma frequencies missed the measured ones by 13% in the median and were mostly too high, most of all in the magnets Fe and FeSn, at 1.7 and 2.6 times the measured."}, "notes": ["BoltzTraP2 interpolated the bands from 2158 irreducible k-points. The sums over the Fermi surface are at 300 K, without spin–orbit coupling. The plasma frequency is Drude's, unscreened. All electrons are taken to have one mean free path λ, which isn't calculated. Correlations that make electrons heavier are left out."], "values": {"plasma_frequency_eV": 3.38, "rms_fermi_velocity_1e5_m_per_s": 3.31, "resistivity_times_mean_free_path_1e-16_ohm_m2": 15.9, "lowest_plasma_frequency_eV": 2.37, "highest_plasma_frequency_eV": 4.03, "resistivity_times_mean_free_path_along_best_axis_1e-16_ohm_m2": 11.4, "resistivity_times_mean_free_path_along_worst_axis_1e-16_ohm_m2": 28.7}, "structure": {"cell": {"a": 3.953, "b": 6.109, "c": 9.172}, "sites": [["Y", "4i", 0, 0, 0.3016], ["Zr", "2b", 0, 0.5, 0.5], ["Rh", "4g", 0, 0.2787, 0]], "relaxed_in": "r²SCAN", "starting_structure": "a calculated one from the Alexandria database"}, "ground_state": {"method": "r²SCAN", "program": "dft", "energy_above_hull_meV_per_atom": 37, "magnetic_order": "none"}, "notes_on_the_results": {"notes": ["The plasma frequency is 4.03 eV along a, 3.52 along b and 2.37 along c, with a root mean square of 3.38. On their own k-mesh, these sums have 0.88 states per eV and atom at the Fermi level.", "The resistivity times λ is 11.4 × 10⁻¹⁶ Ω m² along a, 15.1 along b and 28.7 along c, with a harmonic mean of 15.9."]}, "run_times": {"this_property": ["r²SCAN single point with band energies, 5 runs (5 atoms, 576 k-points): from 16 s (bands at 120 k-points) to 25 s (bands at 320 k-points) on 4 vCPUs (AMD EPYC), summing to 1.8 min.", "r²SCAN single point with band energies, 3 runs (5 atoms, 576 k-points): from 11 s (bands at 1,079 k-points) to 13 s (bands at 832 k-points) on 16 vCPUs (AMD EPYC), summing to 36 s.", "BoltzTraP2, band interpolation and Boltzmann transport, 4 runs (5 atoms, 6 bands): from 4 s (120 irreducible k-points) to 37 s (2,158 irreducible k-points) on 4 vCPUs (AMD EPYC), summing to 53 s.", "Together these used 20 vCPU-minutes."]}}